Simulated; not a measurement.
{"formula": "Ag2GeTeO6", "space_group": "R3", "property": "band gap under pressure", "method": {"name": "r²SCAN, from cells of slightly less and more volume with the shape and atoms relaxed, at 0 K", "program": "dft", "known_error": "In our tests of r²SCAN on nine mostly stiff crystals without moments, the gap's dE/d ln V was on average 1.0 eV from the measured one and its dE/dP 7 meV per GPa, though a soft crystal's error per GPa can be many times that."}, "notes": ["The slopes leave out spin–orbit coupling, which can change them.", "The remaining notes are on the crystal's structure and ground state.", "r²SCAN puts Cu's and Ag's filled d levels too high, so such a compound's gap is typically 0.8 to 1.5 eV too narrow, and can close."], "caution": "Some of these results are doubtful; see the notes after them.", "structure": {"cell": {"a": 5.115, "c": 17.043}, "sites": [["Ag", "3a", 0, 0, 0], ["Ag", "3a", 0, 0, 0.2862], ["Ge", "3a", 0, 0, 0.4788], ["Te", "3a", 0, 0, 0.8062], ["O", "9b", 0.0096, 0.3891, 0.0786], ["O", "9b", 0.0504, 0.7169, 0.5388]], "relaxed_in": "r²SCAN", "starting_structure": "a calculated one, made by putting other elements into a structure from the Materials Project or the Crystallography Open Database and relaxing it with the learned potential PET-OMat"}, "values": {"gap_slope_with_pressure_meV_per_GPa": 3.8, "gap_slope_with_log_volume_eV": -0.43, "least_direct_gap_slope_with_log_volume_eV": -0.46, "hydrostatic_bulk_modulus_GPa": 113}, "ground_state": {"method": "r²SCAN", "program": "dft", "energy_above_hull_meV_per_atom": 0, "band_gap_eV": 0.84, "band_gap_with_spin_orbit_eV": 0.8, "magnetic_order": "none"}, "notes_on_the_results": {"notes": ["With 2% less and more volume (steps of 0.02 in ln V), and the shape and atoms relaxed, the pressure changes by +2.40 and −2.10 GPa, which is a bulk modulus of 113 GPa. Each 1% of volume changes a by 0.23% and c by 0.55%.", "The r²SCAN gap changes by +8 meV when squeezed and by −9 meV when stretched, so dE/d ln V is −0.43 eV and dE/dP is 3.8 meV per GPa.", "The least direct gap changes by +8 meV when squeezed and by −10 meV when stretched, so its dE/d ln V is −0.46 eV and its dE/dP is 4.1 meV per GPa.", "Its elastic constants didn't settle whether the structure is mechanically stable, and these results are for it with its symmetry kept.", "A slope of under 1 eV in the volume is within the method's error, so even its sign is unsure."]}, "run_times": {"this_property": ["r²SCAN relaxation in a fixed cell, 5 runs (10 atoms, 320 k-points): from 11 s (2 steps) to 24 s (6 steps) on 16 vCPUs (AMD EPYC), summing to 83 s.", "r²SCAN single point with band energies, 3 runs (10 atoms, 196 k-points, bands at 51 k-points): 18 to 23 s each on 4 vCPUs (AMD EPYC), summing to 64 s.", "Together these used 26 vCPU-minutes."]}}